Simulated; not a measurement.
{"formula": "K2TiOSe2", "space_group": "C2/m", "property": "spin–orbit splittings at the band edges", "method": {"name": "r²SCAN with spin–orbit coupling", "program": "dft", "known_error": "In our tests on 11 semiconductors with no atom heavier than tellurium, r²SCAN's split-off energies were typically 5% under the measured ones (in Carrier and Wei, arXiv:cond-mat/0403409), while its gaps are usually too narrow, and its spin splittings have had only one test against measurement (Sakano et al., arXiv:1205.3005)."}, "notes": ["The bands, and so the gap, were made self-consistent with spin–orbit coupling, with no atom moved.", "The crystal has an inversion, which with time reversal keeps every level twofold, so no band's spins are split.", "Coordinates of k are in the reciprocal axes of the conventional cell.", "The remaining notes are on the crystal's structure and ground state.", "The gap in r²SCAN+rVV10 is typically 20 to 30% too narrow, by our tests."], "values": {"r²SCAN_gap_without_the_coupling_eV": 2.22, "r²SCAN_gap_with_the_coupling_eV": 2.19, "valence_top_at": "Γ", "conduction_bottom_at": "zone-boundary point k = (1, 0, 0)", "valence_spin_splitting_meV": 0, "valence_spin_splitting_coefficient_α_eV_Å": 0, "conduction_spin_splitting_meV": 0, "conduction_spin_splitting_coefficient_α_eV_Å": 0}, "structure": {"cell": {"a": 14.321, "b": 6.546, "c": 9.668, "beta": 130.38}, "sites": [["K", "4i", 0.0689, 0, 0.3249], ["K", "4i", 0.3317, 0, 0.2095], ["Ti", "4i", 0.3873, 0, 0.8341], ["O", "4g", 0, 0.307, 0], ["Se", "4i", 0.1992, 0, 0.7772], ["Se", "4i", 0.3721, 0, 0.5771]], "relaxed_in": "r²SCAN+rVV10", "starting_structure": "a calculated one, made by putting other elements into a structure from the Materials Project or the Crystallography Open Database and relaxing it with the learned potential PET-OMat"}, "ground_state": {"method": "r²SCAN+rVV10", "program": "dft", "energy_above_hull_meV_per_atom": 82, "magnetic_order": "none"}, "notes_on_the_results": {"notes": ["Without the coupling, neither edge is a threefold level that lies clear of the other bands, so no split-off energy is given."]}, "run_times": {"this_property": ["r²SCAN single point, 2 runs (12 atoms): 29 s (36 k-points) and 30 s (135 k-points) on 4 vCPUs (Intel Xeon).", "r²SCAN single point with band energies (12 atoms, 36 k-points, bands at 84 k-points): 17 s on 16 vCPUs (Intel Xeon).", "r²SCAN single point with band energies (12 atoms, 36 k-points, bands at 10 k-points): 20 s on 4 vCPUs (Intel Xeon).", "r²SCAN+SOC single point with band energies (12 atoms, 36 k-points, with a search for the band edges over many further k-points): 25 s on 16 vCPUs (Intel Xeon).", "Together these used 16 vCPU-minutes."]}}